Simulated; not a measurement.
{"formula": "Ca3Si2O6(OH)2·2H2O", "space_group": "Cc", "property": "spin–orbit splittings at the band edges", "method": {"name": "r²SCAN with spin–orbit coupling", "program": "dft", "known_error": "In our tests on 11 semiconductors with no atom heavier than tellurium, r²SCAN's split-off energies were typically 5% under the measured ones (in Carrier and Wei, arXiv:cond-mat/0403409), while its gaps are usually too narrow, and its spin splittings have had only one test against measurement (Sakano et al., arXiv:1205.3005)."}, "notes": ["The bands, and so the gap, were made self-consistent with spin–orbit coupling, with no atom moved.", "Coordinates of k are in the reciprocal axes of the conventional cell.", "The remaining notes are on the crystal's structure and ground state.", "The gap in r²SCAN is typically 20 to 30% too narrow, by our tests."], "values": {"r²SCAN_gap_without_the_coupling_eV": 5.46, "r²SCAN_gap_with_the_coupling_eV": 5.46, "valence_top_at": "zone-boundary point k = (1, 0, 0)", "conduction_bottom_at": "Γ", "valence_spin_splitting_meV": 0, "valence_spin_splitting_coefficient_α_eV_Å": "under 0.05", "conduction_spin_splitting_meV": 0, "conduction_spin_splitting_coefficient_α_eV_Å": "under 0.05"}, "structure": {"cell": {"a": 16.212, "b": 5.627, "c": 11.612, "beta": 126.37}, "sites": [["Ca", "4a", 0, 0.2004, 0], ["Ca", "4a", 0.1187, 0.2195, 0.8212], ["Ca", "4a", 0.1836, 0.2878, 0.5786], ["H", "4a", 0.2979, 0.3002, 0.1577], ["H", "4a", 0.3233, 0.1554, 0.5223], ["H", "4a", 0.3267, 0.3665, 0.054], ["H", "4a", 0.3496, 0.0225, 0.7887], ["H", "4a", 0.4063, 0.262, 0.9522], ["H", "4a", 0.4375, 0.112, 0.0852], ["Si", "4a", 0.2222, 0.2314, 0.2888], ["Si", "4a", 0.4738, 0.1974, 0.7893], ["O", "4a", 0.0345, 0.0597, 0.3691], ["O", "4a", 0.0439, 0.4772, 0.8938], ["O", "4a", 0.1499, 0.0151, 0.1834], ["O", "4a", 0.1623, 0.4801, 0.2268], ["O", "4a", 0.2459, 0.1555, 0.4454], ["O", "4a", 0.2678, 0.3591, 0.0575], ["O", "4a", 0.3308, 0.2315, 0.3107], ["O", "4a", 0.3644, 0.1945, 0.7764], ["O", "4a", 0.4368, 0.2813, 0.0546], ["O", "4a", 0.4414, 0.159, 0.6293]], "relaxed_in": "r²SCAN", "starting_structure": "a calculated one from the Materials Project"}, "ground_state": {"method": "r²SCAN", "program": "dft", "energy_above_hull_meV_per_atom": 0, "magnetic_order": "none"}, "notes_on_the_results": {"notes": ["Without the coupling, neither edge is a threefold level that lies clear of the other bands, so no split-off energy is given.", "Spins at the valence edge: the band's two branches lie within 1 meV of each other. Near the zone-boundary point k = (1, 0, 0) they have no splitting that is linear in k, or one with a coefficient under 0.05 eV Å. The fit gives about 0.007, which is too small to be resolved here.", "Spins at the conduction edge: the band's two branches lie within 1 meV of each other. Near Γ they have no splitting that is linear in k, or one with a coefficient under 0.05 eV Å."]}, "run_times": {"this_property": ["r²SCAN+SOC single point with band energies (42 atoms, 24 k-points, with a search for the band edges over many further k-points): 2.4 min on 16 vCPUs (AMD EPYC)."]}}